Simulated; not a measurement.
{"formula": "Na2HgF6", "space_group": "Pnnm", "property": "electric field gradients and quadrupole couplings", "method": {"name": "r²SCAN", "program": "dft", "known_error": "These runs use the DFT code's usual PAW data, as the ground state did."}, "notes": ["The gradients are for atoms at rest. Vzz is the tensor's principal value of largest size. A coupling is the size of eQVzz/h, for the isotope's tabulated quadrupole moment Q (Stone, IAEA, INDC(NDS)-0833, 2021). A site's number counts its element's sites in the structure's order.", "Spin–orbit coupling is left out, which can move the gradients at and beside Hg. In our tests it moved some heavy elements' by next to nothing, and Bi's in Bi₂Se₃ by over half.", "We haven't compared a gradient at Hg with measurement, so the known error doesn't cover it.", "The gradients are those of the magnetic state, whose order, uneven filling of the orbitals or slight distortion can give a site a gradient or an asymmetry that the structure's symmetry forbids. Where it makes a site's atoms differ, the largest is given. An NQR line leaves out the hyperfine field of that order, which would split it.", "The remaining notes are on the crystal's structure and ground state.", "The gap of a halide in r²SCAN is typically 25 to 35% too narrow, by our tests.", "r²SCAN can choose the wrong magnetic order, or give one to a crystal that really has none."], "caution": "Some of these results are doubtful; see the notes after them.", "structure": {"cell": {"a": 5.166, "b": 5.854, "c": 9.423}, "sites": [["Na", "4e", 0, 0, 0.1886], ["Hg", "2c", 0, 0.5, 0], ["F", "4g", 0.2005, 0.1925, 0], ["F", "8h", 0.2161, 0.6568, 0.1585]], "relaxed_in": "r²SCAN", "starting_structure": "a calculated one from the Alexandria database"}, "values": {"sites": {"Na": {"Vzz_1e21_V_per_m2": 0.23, "asymmetry": 0.84, "isotope": "23Na", "quadrupole_coupling_size_MHz": 0.577, "highest_NQR_line_MHz": 0.32}, "Hg": {"Vzz_1e21_V_per_m2": 5.2, "asymmetry": 0.99, "isotope": "201Hg", "quadrupole_coupling_size_MHz": 48.6, "highest_NQR_line_MHz": 28.0}, "F1": {"Vzz_1e21_V_per_m2": 20.6, "asymmetry": 0.05}, "F2": {"Vzz_1e21_V_per_m2": 20.4, "asymmetry": 0.12}}}, "ground_state": {"method": "r²SCAN", "program": "dft", "energy_above_hull_meV_per_atom": 20, "magnetic_order": "ferromagnetic"}, "notes_on_the_results": {"notes": ["Where the asymmetry is near 1, Vzz's sign and axis say little."]}, "run_times": {"this_property": ["r²SCAN single point with electric field gradients (18 atoms, 144 k-points, spin-polarised): 25 s on 4 vCPUs (Intel Xeon)."]}}